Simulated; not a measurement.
{"title": "Selective deposition: binding and first reactions of IMe [1,3-dimethylimidazol-2-ylidene] on bare Cu(111)", "notation": "A star marks what is bound to the surface.", "series": [{"series": "Selective deposition: IMe [1,3-dimethylimidazol-2-ylidene] on each surface", "what_changes": "the surface"}, {"series": "Selective deposition: each inhibitor on bare Cu(111)", "what_changes": "the inhibitor"}], "method": {"slab": "The slab was cut from the bulk crystal, with 4 atomic layers. The lowest 2 are held at the bulk's places. For this record DFT relaxed all but the 32 held atoms of the slab's 64 (Cu₆₄), in a periodic cell of 10.07 by 10.07 Å at 120° (0.88 nm²) that is 27.5 Å high.", "dft": "Plane-wave PAW DFT, with a cutoff of 510 eV (around which the plane waves fade out), a 4×4 mesh of k-points shifted from Γ by 0.5 and 0.5 of a step, Gaussian smearing of 0.2 eV and a dipole correction. Each gas is one molecule in a box, at the same cutoff. Structures were converged on r²SCAN+rVV10's own forces, to 0.03 eV/Å unless a doubt says otherwise, by our optimiser, in which a learned potential only chooses the next point. Each energy is then a single point with a search for lower electronic states, magnetic ones included. The values in optB88-vdW, rev-vdW-DF2 and RPBE are such single points on r²SCAN+rVV10's structures, and not those methods' own minima or saddles. RPBE has no dispersion term, so can put a state that dispersion binds, as it does a large adsorbed molecule, far too high.", "search_for_poses": "Poses of the whole molecule were proposed by the learned potential PET-MAD-S 1.6.0 and another learned potential, from 240 starts and by brief heating. DFT relaxed 6 of the lowest. The bound state is the lowest that stayed whole, of those and of the reactions' own starts, and a lower one may exist.", "search_for_reactions": "The sorts of reaction were chosen by rule, from the molecule's groups and the face's sites. Each was searched with the potential PET-MAD (PET-MAD-S 1.6, learned from r²SCAN without spin), with D3(BJ) added, from many docked starts at a few sites of each kind and from the lowest poses, by climbing from half-made bonds and by driving them. DFT followed the likeliest paths of the likeliest sorts, going by their tops and by how firmly their products are held. A product is its own path's, and a lower one may lie at another site. A saddle has a negative curvature in DFT, and was followed down on both sides. No barrier was searched for between the gas, the bound state and a path's own start. A lower path, or another reaction altogether, may exist.", "warnings": "The optimiser's points go through the program's interface for dynamics, which can warn of a trajectory's energy whenever the search jumps to an unrelated structure. A real change of electronic state at a given structure shows against its single point, and is then listed as a doubt.", "states": "All of these are r²SCAN+rVV10's, unless a key names another method. An atom's number is its place in the cell, and a bonded neighbour is any atom within about 1.3 times the sum of the covalent radii, which at a saddle can be a mere contact. Energies count from the surface before the step, with any arriving gas far away. An imaginary wavenumber is from DFT's curvature along a direction that the optimiser's model gave, so its size is a lower limit. Where a molecule has no bound empty level, its LUMO is a state of its box. A d band's centre is taken from 10 eV below the Fermi level to 5 eV above. The dipole is the whole cell's, and is positive where its positive end is on top. Lists of vibrations hold the other atoms still, and so can give a smaller imaginary one. Positions are those of the molecule and the atoms that hold it, with the vacuum along +z."}, "known_errors": ["This method's transition states missed our check against measurements: r²SCAN+rVV10 put 18 of 19, mostly of small molecules on silicon and metals, lower against the gas than experiments do, and was off by 0.38 eV on average (76% of their mean size, or 3.7 decades in a rate at 250 °C), and rev-vdW-DF2 by 0.30 eV (59%). A second check judged r²SCAN+rVV10's mean errors by pass marks that we fixed beforehand. Its measurements are mostly of small molecules, and its desorptions mostly of weakly bound ones, near 200 K. The 55 free-energy barriers to desorption from metals were 22% off, mostly too high, which passes, but is no better than guessing one value for all (rev-vdW-DF2 was 30% off, mostly too low, and misses). Without Au and Ag r²SCAN+rVV10's error is 32%, which would miss. The 31 on bare oxides and graphite were 18% off, which passes (rev-vdW-DF2 was 29% off, and misses). The 20 prefactors of desorption were 1.5 decades off, mostly too high, which only just passes, but is no better than guessing one value for all. The 16 free-energy barriers to a first reaction on metals were 26% off, mostly too low, which misses (rev-vdW-DF2 was 26% off, mostly too low, and misses). The 14 free-energy barriers to a layer's decomposition on metals were 51% off, mostly too high, which misses, and is no better than guessing one value for all (rev-vdW-DF2 was 50% off, and misses). The worst was four times too high, in a perfect layer that left its fragments no free site, and 3 more layers gave no value. The 10 chances that a precursor reacts at a collision were 4.2 decades off, too high in 8, which misses, and is no better than guessing one value for all (rev-vdW-DF2 was 4.0 decades off, too high in 8, and misses). About half of those references are our estimates from the dose that saturates a face, whereas the calculation is for its best site. The 12 chances that H₂ or CH₄ reacts at a collision with a metal were 1.6 decades off, too high in 12, which passes (rev-vdW-DF2 was 1.0 decades off, too high in 10, and passes). The 43 full layers' densities were 27% off, which misses. On metals the outcome was right for 42 of 43 molecules that react on heating, and 18 of 27 that leave whole, which misses. Another 5 of its slowest cases hadn't ended. No rate was checked for a precursor of Mo, Ru or Hf, on a native oxide, or for any precursor on a layer.", "In r²SCAN+rVV10, 39 bound states moved by 0.02 eV on average (1% of the binding), and by 0.2 eV at most. The tops of 34 fastest reactions moved by 0.11 eV (11% of the barrier): four were lower by 0.1 to 0.5 eV, and three were higher, the worst by 0.8 and 1.2 eV. Once a slower reaction's top fell by 0.5 eV, which made it the fastest. Both searches share their potentials and their rules for sites, so they can miss the same path.", "Outside the rates, energies are electronic ones, extrapolated to no smearing, with no zero-point, thermal or entropy terms and no spin–orbit coupling. They hold for this slab and coverage, and the slab's size wasn't varied for this case.", "The face is one ideal slab, without steps, defects or impurities other than any that its description names, and it carries one such molecule in each cell.", "These are calculated steps on ideal slabs, and no forecast of whether or where a film grows, even where the methods agree. A rule that we built on such steps called 22 of 50 published cases of selective deposition rightly (44%), where always saying “no selectivity” gets 25."], "binding": {"value": {"quantity": "adsorption energy, which is negative where it binds. With its sign turned it's the barrier to desorption, if none lies in the way of adsorption", "eV": {"r²SCAN+rVV10": -1.77, "optB88-vdW": -1.54, "rev-vdW-DF2": -1.48, "RPBE": -0.36}, "agreement": "The slab's 3 methods with dispersion agree on the sign, and span 0.29 eV, or 16% of r²SCAN+rVV10's value. RPBE, without dispersion, has the same sign as r²SCAN+rVV10."}, "relaxed_poses_above_the_lowest_in_r²SCAN+rVV10_eV": "0.00, 0.00, 0.00, 0.01, 0.01, 0.02. These are the relaxations' own energies, before any search for a lower magnetic state.", "held_by": "1 bond between its C and the face's Cu", "shortest_distances_Å": {"its C to the face's Cu": 1.98}, "states": {"the surface alone": {"bonded_neighbours_Å": {"Cu50": "9 Cu at 2.50 to 2.52", "Cu62": "9 Cu at 2.50 to 2.52"}, "bader_charges_e": {"Cu50": -0.03, "Cu62": -0.03}, "work_function_eV": 4.93, "d_band_centres_from_the_fermi_level_eV": {"Cu50": -2.64, "Cu62": -2.64}, "dipole_e_Å": 0.0}, "the free molecule": {"bonded_neighbours_Å": {"N66": "C71 1.36, C67 1.38, C65 1.45", "C71": "N66 1.36, N69 1.36", "H77": "C70 1.09"}, "bader_charges_e": {"N66": -1.31, "C71": 0.79, "H77": 0.01}, "homo_lumo_gap_eV": {"r²SCAN+rVV10": 4.89}}, "the bound molecule": {"bonded_neighbours_Å": {"Cu50": "C71 1.98, 9 Cu at 2.56 to 2.76", "Cu62": "9 Cu at 2.45 to 2.57", "N66": "C71 1.37, C67 1.37, C65 1.45", "C71": "N69 1.37, N66 1.37, Cu50 1.98", "H77": "C70 1.10"}, "bader_charges_e": {"Cu50": 0.17, "Cu62": -0.01, "N66": -1.3, "C71": 0.79, "H77": 0.04, "sum over the atoms from the gas": 0.11}, "work_function_eV": 2.88, "dipole_e_Å": 1.0}}, "vibrations": {"method": "r²SCAN+rVV10, harmonic, with imaginary wavenumbers written as negative", "moving_atoms": "C5H8N2", "zero_point_energy_less_the_reactants_eV": 0.02, "wavenumbers_per_cm": [3284, 3262, 3114, 3111, 3028, 3027, 2955, 2954, 1599, 1488, 1483, 1468, 1454, 1452, 1434, 1407, 1384, 1350, 1300, 1246, 1132, 1128, 1122, 1082, 1079, 1038, 1015, 812, 769, 709, 652, 625, 621, 477, 332, 269, 211, 159, 149, 126, 123, 100, 56, 23, 22]}, "positions_Å": "Cu50 -1.27 8.00 12.51; Cu62 -3.80 7.99 12.08; C65 1.19 7.75 14.98; N66 -0.20 7.90 15.35; C67 -0.60 7.94 16.67; C68 -1.94 8.07 16.67; N69 -2.33 8.10 15.35; C70 -3.72 8.24 14.98; C71 -1.27 7.99 14.50; H72 1.79 7.74 15.89; H73 1.35 6.82 14.44; H74 1.51 8.59 14.35; H75 0.11 7.88 17.48; H76 -2.64 8.14 17.48; H77 -4.03 7.40 14.34; H78 -4.33 8.24 15.88; H79 -3.89 9.17 14.44"}, "reactions": [{"sort": "scission of one of its C–H bonds", "equation": "IMe → C₅H₇N₂* + H*, by C–H scission", "reacting_bonds": {"where_the_path's_search_began": "at a C bonded to three H and one N, with the molecule's H brought to a Cu atom bonded to nine Cu, and its C to a Cu atom bonded to nine Cu", "bonds_to_break": ["C65–H72"], "pairs_that_the_search_drew_together": ["H72–Cu60", "C65–Cu59"]}, "outcome": "One saddle was found on the path.", "values": [{"quantity": "barrier, from the bound molecule to the highest saddle", "eV": {"r²SCAN+rVV10": 1.09, "optB88-vdW": 1.27, "rev-vdW-DF2": 1.17, "RPBE": 1.39}, "agreement": "The slab's 3 methods with dispersion span 0.18 eV, or 17% of r²SCAN+rVV10's value."}, {"quantity": "energy of the highest saddle, from the reactants apart", "eV": {"r²SCAN+rVV10": -0.68, "optB88-vdW": -0.27, "rev-vdW-DF2": -0.31, "RPBE": 1.03}, "agreement": "The slab's 3 methods with dispersion agree on the sign, and span 0.41 eV, or 60% of r²SCAN+rVV10's value. RPBE, without dispersion, has the opposite sign to r²SCAN+rVV10."}, {"quantity": "reaction energy with all the products on the surface, from the reactants apart", "eV": {"r²SCAN+rVV10": -1.54, "optB88-vdW": -1.08, "rev-vdW-DF2": -1.08, "RPBE": 0.25}, "agreement": "The slab's 3 methods with dispersion agree on the sign, and span 0.46 eV, or 30% of r²SCAN+rVV10's value. RPBE, without dispersion, has the opposite sign to r²SCAN+rVV10."}], "states": [{"state": "the path's start", "is": "a minimum", "energy_eV": -1.76, "lengths_Å": {"C65–H72": 1.1, "H72–Cu60": 3.32, "C65–Cu59": 2.9}, "bonded_neighbours_Å": {"Cu59": "9 Cu at 2.45 to 2.57", "Cu60": "9 Cu at 2.48 to 2.52", "C65": "H73 1.09, H74 1.09, H72 1.10, N66 1.45", "H72": "C65 1.10"}, "bader_charges_e": {"Cu59": -0.01, "Cu60": -0.06, "C65": 0.37, "H72": 0.05, "sum over the atoms from the gas": 0.11}, "work_function_eV": 2.88, "dipole_e_Å": 1.0, "other_bonds_since_the_reactants": "Cu58–C71 formed"}, {"state": "the saddle", "is": "a saddle", "energy_eV": -0.68, "lengths_Å": {"C65–H72": 1.64, "H72–Cu60": 3.05, "C65–Cu59": 2.14}, "imaginary_wavenumber_per_cm": 1040, "bonded_neighbours_Å": {"Cu59": "H72 1.62, C65 2.14, 9 Cu at 2.52 to 2.60", "Cu60": "9 Cu at 2.45 to 2.57", "C65": "H73 1.09, H74 1.09, N66 1.44, Cu59 2.14", "H72": "Cu59 1.62"}, "bader_charges_e": {"Cu59": 0.16, "Cu60": -0.05, "C65": 0.21, "H72": -0.09, "sum over the atoms from the gas": -0.19}, "work_function_eV": 3.05, "dipole_e_Å": 0.92, "other_bonds_since_the_reactants": "Cu58–C71 formed"}, {"state": "the path's end", "is": "a minimum", "energy_eV": -1.54, "lengths_Å": {"C65–H72": 3.98, "H72–Cu60": 3.08, "C65–Cu59": 3.19}, "bonded_neighbours_Å": {"Cu59": "H72 1.74, 9 Cu at 2.50 to 2.60", "Cu60": "9 Cu at 2.46 to 2.53", "C65": "H74 1.09, H73 1.10, N66 1.46, Cu63 1.99", "H72": "Cu55 1.71, Cu59 1.74, Cu54 1.74"}, "bader_charges_e": {"Cu59": 0.12, "Cu60": -0.04, "C65": 0.13, "H72": -0.32, "sum over the atoms from the gas": -0.54}, "work_function_eV": 3.25, "dipole_e_Å": 0.82, "other_bonds_since_the_reactants": "Cu54–H72, Cu55–H72, Cu58–C71, Cu59–H72 and Cu63–C65 formed"}], "vibrations_at_its_top": {"method": "r²SCAN+rVV10, harmonic, with imaginary wavenumbers written as negative", "moving_atoms": "C5H8CuN2", "zero_point_energy_less_the_reactants_eV": -0.16, "wavenumbers_per_cm": [3281, 3258, 3112, 3107, 3042, 3019, 2977, 1590, 1486, 1471, 1460, 1453, 1415, 1394, 1366, 1348, 1302, 1237, 1156, 1134, 1118, 1086, 1064, 1048, 1022, 814, 783, 711, 686, 655, 639, 625, 617, 508, 389, 269, 266, 210, 172, 166, 158, 152, 130, 121, 76, 66, 27, -1042]}, "positions_Å": {"the saddle": "Cu58 8.84 -0.76 12.35; Cu59 7.54 1.50 12.24; Cu60 6.28 3.68 12.09; C65 7.36 1.44 14.37; N66 7.89 0.24 14.96; C67 7.78 -0.06 16.30; C68 8.46 -1.21 16.49; N69 8.97 -1.58 15.27; C70 9.75 -2.79 15.09; C71 8.61 -0.71 14.29; H72 6.41 0.83 13.19; H73 6.46 1.74 14.90; H74 8.09 2.25 14.41; H75 7.25 0.58 16.98; H76 8.63 -1.79 17.38; H77 10.09 -3.14 16.06; H78 9.16 -3.57 14.60; H79 10.62 -2.58 14.46", "the path's end": "Cu54 6.26 -0.72 12.18; Cu55 5.02 1.46 12.19; Cu58 8.83 -0.78 12.31; Cu59 7.52 1.47 12.17; Cu60 6.28 3.65 12.12; Cu63 10.07 1.52 12.24; C65 9.96 1.70 14.21; N66 9.56 0.45 14.86; C67 9.60 0.27 16.22; C68 9.14 -0.98 16.47; N69 8.82 -1.53 15.25; C70 8.29 -2.87 15.10; C71 9.08 -0.66 14.24; H72 6.26 0.74 13.12; H73 9.27 2.47 14.54; H74 10.95 1.96 14.60; H75 9.95 1.04 16.89; H76 9.00 -1.52 17.39; H77 8.08 -3.27 16.09; H78 7.37 -2.85 14.52; H79 9.01 -3.52 14.60"}}], "rates": {"about": "Rates are by transition-state theory, from each named method's energies on r²SCAN+rVV10's structures, with a value for each temperature. The spread is the range of the methods' logarithms. rev-vdW-DF2 and optB88-vdW are close kin, so their agreement shows little. Gases are ideal, with their translation, rigid rotation, symmetry number and spin. Calculated vibrations are r²SCAN+rVV10's harmonic ones, of the whole molecule and of the surface's light atoms that it engages. A small imaginary one counts as real, and any under 50 cm⁻¹ is raised to that. Every site is taken to cover 0.2 nm², to match the calculated one, to ignore its neighbours and to trap each molecule that strikes it while it's empty. Desorption follows from that by detailed balance. “At once” marks a constant over kT/h, about 10¹³ s⁻¹, where this theory fails and no spread is given. A reaction's rate is how fast an unreacted site is converted for good, if that were its only reaction. A product can fall back until its by-product leaves, or until a further step uses it up, which is assumed to take a second. Only the time that a site spends unreacted is counted, so a rate can exceed that step's. An H atom that splits off an arriving molecule on a metal is assumed not to return. The rate includes the wait for a molecule, so it can't exceed the collisions, and methods that all reach that limit may still differ on the barrier. Tunnelling, other conformers and a weakly bound molecule's free gliding are left out, so the spread isn't the whole error. These are single steps on an ideal face, and not rates of growth.", "celsius": [150, 250, 350, 450], "gas_pressure_Pa": 10, "log10_collisions_with_a_site_per_second": [4.4, 4.4, 4.3, 4.3], "the_whole_molecule": {"vibrations": "calculated", "entropy_of_adsorption_J_per_mol_K_at_250_C_and_1_bar": -174, "desorption": {"log10_prefactor_per_second_at_250_C": 17.2, "arrhenius_activation_energy_eV_at_250_C": {"r²SCAN+rVV10": 1.67, "rev-vdW-DF2": 1.38, "optB88-vdW": 1.45}, "log10_rate_constant_per_second": {"r²SCAN+rVV10": [-2.7, 1.2, 3.7, 5.5], "rev-vdW-DF2": [0.8, 3.9, 6.1, 7.6], "optB88-vdW": [0.0, 3.3, 5.5, 7.1], "spread": [3.5, 2.7, 2.4, 2.1]}}, "log10_share_of_sites_taken_if_it_did_not_react": {"r²SCAN+rVV10": [0.0, 0.0, -0.1, -1.3], "rev-vdW-DF2": [0.0, -0.1, -1.7, -3.3], "optB88-vdW": [0.0, 0.0, -1.2, -2.8], "spread": [0.0, 0.1, 1.6, 2.0]}}, "reactions": [{"equation": "IMe → C₅H₇N₂* + H*, by C–H scission", "note": "By r²SCAN+rVV10 at 150 °C its H could return within a second, so its rate holds only if that H is carried off.", "vibrations": "calculated", "over_its_transition_state_from_the_bound_molecule": {"log10_prefactor_per_second_at_250_C": 12.3, "arrhenius_activation_energy_eV_at_250_C": {"r²SCAN+rVV10": 0.93, "rev-vdW-DF2": 1.0, "optB88-vdW": 1.11}, "log10_rate_constant_per_second": {"r²SCAN+rVV10": [1.2, 3.3, 4.8, 5.8], "rev-vdW-DF2": [0.3, 2.6, 4.2, 5.3], "optB88-vdW": [-0.9, 1.6, 3.3, 4.6], "spread": [2.1, 1.7, 1.5, 1.2]}}, "log10_reverse_rate_constant_per_second": {"r²SCAN+rVV10": [2.9, 4.8, 6.2, 7.1], "rev-vdW-DF2": [4.1, 5.8, 7.0, 7.8], "optB88-vdW": [3.6, 5.4, 6.6, 7.5], "spread": [1.2, 1.0, 0.8, 0.7]}, "log10_chance_that_a_colliding_molecule_reacts_before_it_leaves": {"r²SCAN+rVV10": [0.0, 0.0, 0.0, -0.2], "rev-vdW-DF2": [-0.6, -1.3, -1.9, -2.3], "optB88-vdW": [-0.9, -1.7, -2.2, -2.5], "spread": [0.9, 1.7, 2.2, 2.3]}, "log10_rate_per_site_per_second": {"r²SCAN+rVV10": [1.2, 3.3, 4.2, 4.1], "rev-vdW-DF2": [0.3, 2.5, 2.4, 2.0], "optB88-vdW": [-0.9, 1.6, 2.1, 1.8], "spread": [2.1, 1.7, 2.1, 2.3]}}]}, "run_times": ["placing of the adsorbate's starts, by geometry alone: 4 s on 4 vCPUs (Intel Xeon).", "relaxations with a learned potential, and not DFT, 2 runs (79 atoms): 1 to 58 s each on one shared H100.", "anneals by molecular dynamics, and relaxations with a learned potential, and not DFT, 2 runs (79 atoms): 48 to 68 s each on one shared H100.", "search for poses with the learned potential PET-MAD-S 1.6.0 and D3 (79 atoms): 1,004 s on 16 vCPUs (AMD EPYC).", "r²SCAN+rVV10 relaxation, with the learned potential PET-MAD choosing the steps, 8 runs (64 to 79 atoms): 88 to 821 s each on 16 vCPUs (AMD EPYC, Intel Xeon).", "r²SCAN+rVV10 single point, with a search for lower electronic states, 6 runs (64 to 79 atoms): 512 to 1,424 s each on 16 vCPUs (AMD EPYC).", "r²SCAN+rVV10 relaxation of a molecule in the DFT code, with the learned potential PET-MAD choosing the steps (15 atoms): 20 s on 8 vCPUs (AMD EPYC).", "r²SCAN+rVV10 single point of a molecule in the DFT code, with a search for lower electronic states (15 atoms): 32 s on 8 vCPUs (AMD EPYC).", "search for the step's paths with the learned potential PET-MAD and D3(BJ) (79 atoms): 3,600 s on 16 vCPUs (AMD EPYC).", "r²SCAN+rVV10 search for saddles and their ends in the DFT code, with the learned potential PET-MAD choosing the steps (79 atoms): 4,261 s on 16 vCPUs (AMD EPYC).", "rev-vdW-DF2 single point of a molecule in the DFT code, with a search for lower electronic states (15 atoms): 30 s on 8 vCPUs (AMD EPYC).", "optB88-vdW single point of a molecule in the DFT code, with a search for lower electronic states (15 atoms): 42 s on 8 vCPUs (Intel Xeon).", "RPBE single point of a molecule in the DFT code, with a search for lower electronic states (15 atoms): 17 s on 8 vCPUs (AMD EPYC).", "rev-vdW-DF2 single point, with a search for lower electronic states, 2 runs (64 to 79 atoms): 217 to 322 s each on 16 vCPUs (AMD EPYC).", "optB88-vdW single point, with a search for lower electronic states, 2 runs (64 to 79 atoms): 224 to 281 s each on 16 vCPUs (AMD EPYC).", "RPBE single point, with a search for lower electronic states, 2 runs (64 to 79 atoms): 202 to 456 s each on 16 vCPUs (AMD EPYC).", "rev-vdW-DF2 single points on 3 structures in the DFT code, with a search for lower electronic states (79 atoms): 2,379 s on 16 vCPUs (AMD EPYC).", "optB88-vdW single points on 3 structures in the DFT code, with a search for lower electronic states (79 atoms): 1,220 s on 16 vCPUs (AMD EPYC).", "RPBE single points on 3 structures in the DFT code, with a search for lower electronic states (79 atoms): 1,058 s on 16 vCPUs (AMD EPYC).", "r²SCAN+rVV10 force constants by finite differences in the DFT code, 7 runs (64 to 79 atoms): 240 to 4,114 s each on 16 vCPUs (AMD EPYC).", "r²SCAN+rVV10 force constants by finite differences in the DFT code (15 atoms): 496 s on 8 vCPUs (AMD EPYC)."]}